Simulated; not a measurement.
{"formula": "BaFeF6", "space_group": "R-3m", "property": "magnetic ground state among collinear orders", "method": {"name": "r²SCAN+U (U = 2.5 eV on Fe)", "program": "dft", "known_error": "On oxides and halides with a U in our tests, it told rightly whether a magnet has a net moment or is an antiferromagnet in 158 of 184, missed measured ordered moments by 0.3 μB on average, and gave an order to 10 of 11 that really have none. Its competing phases and elements may have used one too. Put on one zero, their energies agreed within 0.13 meV per atom in nine of ten, but about one magnetic run in fifty ended in another state."}, "notes": ["The moments are spins alone, and a site's is that within a sphere whose radius is about 0.4 of its atom's shortest bond.", "The polarisation is averaged over about 0.1 eV."], "caution": "Some of these results are doubtful; see the notes after them.", "values": {"magnetic_order": "ferromagnetic", "kind_of_order_is_decided_in_this_method": false, "net_moment_μB_per_formula_unit": 4.0, "magnetisation_T": 0.42, "site_moments_μB": {"Fe": 3.5}, "spin_polarisation_at_fermi_level_percent": 100, "whole_band_gap_of_the_insulating_spin_eV": 3.58, "list_of_orders": [{"order": "parallel spins", "energy_meV_per_magnetic_atom": 0}, {"order": "spins opposed in all of the Fe–Fe pairs at 4.88 Å and none at 6.36 Å", "energy_meV_per_magnetic_atom": 3.6}, {"order": "spins opposed in 1/3 of the Fe–Fe pairs at 4.88 Å and 1/3 at 6.36 Å", "energy_meV_per_magnetic_atom": 22}, {"order": "spins opposed in 2/3 of the Fe–Fe pairs at 4.88 Å and 2/3 at 6.36 Å", "energy_meV_per_magnetic_atom": 50}]}, "structure": {"cell": {"a": 7.398, "c": 7.068}, "sites": [["Ba", "3a", 0, 0, 0], ["Fe", "3b", 0, 0, 0.5], ["F", "18h", 0.1151, 0.8849, 0.6582]], "relaxed_in": "r²SCAN+U (U = 2.5 eV on Fe)", "starting_structure": "a calculated one, made by putting other elements into a structure from the Materials Project or the Crystallography Open Database and relaxing it with the learned potential PET-OMat"}, "ground_state": {"method": "r²SCAN+U", "program": "dft", "energy_above_hull_meV_per_atom": 15}, "notes_on_the_results": {"notes": ["A like structure relaxes to a lower minimum, which may have another magnetic order, so the kind of order isn't decided.", "By their coarse meshes of k-points, the list's energies can be several meV off.", "The crystal lies 15 meV per atom above another structure of this formula, one built by analogy with a form of BaNiF₆, in space group C2/m, which starts out like this one and relaxes to a lower minimum.", "This is the lowest state found from nine collinear starts. The list's distances and energies, per Fe, are from rougher runs with fewer k-points, on the structure relaxed from parallel spins. With the full k-points, and relaxed only where that promised a gain, the best other state lies 4.8 meV per Fe higher. The list leaves out further states, from +54 up.", "The Fe ions lie on a symmetry axis and, by a rough count from the net moment, may have their d level partly filled. Uniform strains that split it led to no clearly lower state, but no run started from a Jahn–Teller distortion that alternates from ion to ion. So r²SCAN+U could have missed a gap that needs such a distortion, or an order of the orbitals or charges.", "The electrons with a U may settle in several states, and this is the lowest that a search found in this cell.", "It is a half-metal, with its gap in the minority spin.", "The crystal comes out as a metal with its U, which suits insulators: a U favours moments, and an order of charges or orbitals that would open a gap can be missed."]}}